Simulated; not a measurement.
{"material": "amorphous SiO₂/largely crystalline HfO₂ with an oxide layer of 75% Mo and 25% Pa", "family": "dipole layers between amorphous silica and largely crystalline hafnia", "design": {"dopant": "Pa", "codopant": "Mo", "share": 75}, "added_cations_1e14_per_cm2": {"Mo": 5.44, "Pa": 1.81}, "method": "Learned potentials made this structure. NEP89 quenched the two films, and PET-MAD relaxed them, and then, with every mass set to 25 u, melted the middle of the stack at 5000 K, held it at 3200 K for 4.5 ps, cooled it to 1400 K in 9 ps and then to 100 K, and relaxed it. r²SCAN at 500 eV (PAW, Γ point, dipole correction) then relaxed it for up to 12 steps, towards 0.12 eV/Å. Atoms tagged 0 stayed where the potentials put them, and those tagged 2 moved as one body. The undoped stacks' and crystalline oxides' values were calculated beforehand in the DFT code, with the same PAW files. A threshold shift is the vacuum step of a blank, which is the same stack with a layer of HfO₂, less this stack's.", "check_against_measurements": "This method missed its check: for six elements, differences between mean shifts were 0.32 V off, where 0.25 was allowed and predicting no change gives 0.44. That supports a large change's direction, and not its size. The other quantities are unchecked. No measured shift was compared for Mo. No measured shift was compared for Pa.", "limits": "There is no silicon channel, gate metal or fixed charge, and the layer was put at the interface by hand. The potentials have no explicit long-range electrostatics. PET-MAD's energies favour large dipoles more than r²SCAN's do, so it probably exaggerates differences between layers. The slab's free faces can set its gap. The melt's height is fixed by an assumed volume for each oxide, which the added thickness mostly repeats.", "note": "This is one small glass. Its step scatters from glass to glass by 0.6 to 1.2 V, depending on the layer, so only the mean of many is a prediction. A state's shares are as the DFT code divides it among the atoms, and another division would give other shares.", "zero_of_the_shifts": "The blank only adds HfO₂ to HfO₂, which should shift nothing, yet its vacuum step lies 0.26 ± 0.05 V from that of the stack with no layer, for an unknown cause. So the zero of these shifts is unsure by about that much, and those from the blank were mostly more negative than the measured ones. This layer's mean shift is negative from the blank and positive from the stack with no layer, so the calculation doesn't show which way it moves a threshold.", "threshold_shift_of_all_cells_V": {"mean": -0.238, "standard_error": 0.08, "cells": 124, "mean_from_the_stack_with_no_layer": 0.026}, "r2SCAN": {"vacuum_step_hafnia_less_silica_eV": -0.423, "slab_gap_eV": 2.116, "highest_filled_state_shares": {"Si": 0.0, "O": 0.92, "Hf": 0.04, "Mo": 0.0, "Pa": 0.04}, "lowest_empty_state_shares": {"Si": 0.01, "O": 0.34, "Hf": 0.02, "Mo": 0.52, "Pa": 0.11}, "threshold_shift_V": -1.409, "largest_force_left_eV_per_angstrom": 0.083, "dopants": {"Mo": {"effective_coordination_number": 3.89, "oxygen_bond_angstrom": 1.774, "share_of_its_oxygens_on_Si": 0.17, "share_of_its_oxygens_on_Hf": 0.38}, "Pa": {"effective_coordination_number": 5.95, "oxygen_bond_angstrom": 2.187, "share_of_its_oxygens_on_Si": 0.15, "share_of_its_oxygens_on_Hf": 0.54}}, "Si_O_Si_bridges": 45, "oxygens_on_one_Si": 6, "O_O_bonds": 0}, "structure_from_the_learned_potentials": {"cell_angstrom": [10.5, 10.5, 31.0], "elements": "Si O O O O Si O Si O O O O O O O O Si O O O O Si Si O Si Si Si Si O O O O O O O O O Si O O O Si Si O O O Si O Si Si Si Si O O Si O O O O O O O Si Si O O Si Si O Si O O Hf O O O Hf O O Hf O Hf Hf Hf O O O Hf Hf Hf O O O O O O O O O O O Hf O Hf Hf O O O Hf Hf O Hf O Hf O O O O O Hf Hf O O O O O Hf O O O O Hf Hf O Hf O O O O O O O Hf Hf O O Mo O Mo Mo O O Mo O O O O Pa O O O O O Pa Mo O O O O Mo O O O O O", "tags": "1111100110011010000000000111011101111111110010011001101101101011000000012121111111212112121212121221222211211111112122222122211122122111222212221111111111111111111111111111111", "positions_angstrom": [[1.319, 9.555, 11.683], [5.791, 4.271, 11.558], [6.984, 9.415, 18.078], [1.906, 8.139, 11.248], [3.864, 0.268, 10.351], [8.188, 0.898, 7.024], [1.486, 5.811, 5.375], [3.156, 1.202, 11.483], [8.059, 0.014, 12.79], [5.612, 6.841, 7.372], [10.018, 4.666, 8.634], [8.187, 5.602, 11.525], [8.032, 8.07, 13.203], [2.063, 1.444, 7.995], [8.665, 9.009, 10.669], [3.98, 1.221, 6.046], [5.26, 0.381, 6.617], [0.76, 6.857, 7.69], [5.217, 0.581, 8.218], [10.128, 4.132, 6.128], [8.543, 2.496, 7.351], [6.962, 6.324, 8.17], [1.515, 7.2, 6.284], [6.756, 0.891, 6.212], [4.861, 9.972, 9.326], [1.834, 6.539, 11.381], [0.288, 2.45, 10.966], [8.427, 1.551, 12.91], [9.312, 0.175, 6.05], [4.405, 2.002, 12.142], [5.681, 6.874, 11.384], [3.232, 6.202, 12.207], [3.102, 7.544, 6.498], [10.43, 9.344, 12.502], [3.704, 5.39, 15.318], [2.375, 0.092, 12.488], [6.24, 9.472, 9.992], [9.683, 5.174, 12.014], [1.208, 10.32, 10.269], [10.49, 1.847, 9.48], [6.579, 5.455, 9.453], [5.585, 3.058, 12.594], [1.259, 4.335, 6.088], [4.125, 8.691, 8.633], [1.696, 5.796, 9.931], [7.865, 5.227, 7.305], [2.407, 1.551, 6.365], [9.478, 4.673, 13.572], [6.764, 8.022, 14.272], [0.943, 5.465, 8.512], [9.067, 4.085, 7.383], [7.71, 9.162, 9.359], [7.082, 2.387, 12.598], [0.387, 9.993, 7.914], [8.81, 9.181, 12.282], [0.885, 2.422, 22.248], [1.448, 0.438, 5.669], [9.784, 1.728, 12.028], [1.925, 2.257, 11.165], [7.754, 7.709, 8.603], [10.34, 3.984, 11.148], [8.077, 10.421, 8.369], [6.595, 5.57, 11.048], [4.586, 7.126, 12.588], [0.643, 8.482, 5.732], [5.111, 9.277, 6.293], [0.287, 9.986, 6.291], [4.492, 8.036, 7.176], [2.027, 2.975, 5.631], [0.948, 0.635, 8.915], [1.867, 4.512, 7.592], [0.375, 6.268, 12.105], [8.486, 9.632, 24.086], [8.711, 2.632, 21.892], [4.605, 9.625, 25.573], [3.61, 2.679, 21.98], [10.071, 0.9, 21.508], [0.0, 2.257, 19.982], [1.194, 7.775, 19.951], [10.084, 3.424, 18.445], [1.792, 0.178, 15.394], [4.999, 7.806, 21.493], [0.651, 0.871, 25.183], [2.375, 9.458, 20.105], [7.371, 0.883, 23.803], [8.876, 6.21, 21.966], [8.805, 9.556, 21.997], [5.903, 0.878, 25.197], [7.668, 6.091, 20.32], [3.243, 6.116, 24.092], [3.47, 9.647, 21.894], [1.796, 9.618, 25.611], [6.726, 4.304, 20.158], [4.605, 6.12, 25.574], [6.136, 6.115, 21.781], [1.798, 6.116, 25.611], [3.217, 1.0, 19.866], [7.05, 6.132, 25.625], [1.8, 2.617, 25.61], [3.961, 4.413, 19.802], [4.655, 4.376, 23.609], [0.653, 7.869, 25.188], [4.651, 0.873, 23.611], [0.652, 4.369, 25.187], [2.478, 6.151, 20.058], [4.846, 2.216, 18.044], [4.608, 2.628, 25.566], [5.982, 9.433, 14.491], [7.523, 2.404, 20.179], [10.224, 7.866, 21.438], [1.004, 6.057, 21.598], [4.635, 0.952, 21.468], [6.167, 0.762, 19.641], [3.023, 2.884, 18.862], [9.898, 0.883, 23.6], [0.793, 9.816, 21.305], [9.903, 7.877, 23.604], [4.656, 7.868, 23.614], [9.856, 9.632, 25.558], [5.902, 4.378, 25.199], [8.488, 6.132, 24.092], [3.591, 6.095, 21.843], [7.373, 7.88, 23.806], [7.051, 2.63, 25.619], [7.048, 9.63, 25.616], [5.999, 9.635, 21.623], [5.072, 4.299, 21.504], [9.841, 0.127, 16.826], [2.124, 0.868, 23.795], [9.857, 6.127, 25.565], [1.241, 2.062, 17.73], [8.486, 2.633, 24.088], [3.241, 9.619, 24.094], [6.364, 7.701, 19.868], [7.502, 9.498, 20.286], [4.075, 1.582, 14.996], [9.9, 4.38, 23.603], [2.129, 7.867, 23.802], [7.373, 4.385, 23.808], [2.125, 4.368, 23.797], [6.028, 2.419, 21.607], [9.859, 2.628, 25.56], [5.904, 7.876, 25.201], [3.241, 2.62, 24.089], [7.616, 6.272, 18.132], [8.862, 2.015, 14.437], [6.728, 7.651, 17.508], [4.524, 10.157, 16.912], [5.752, 0.714, 17.674], [8.966, 3.75, 15.053], [4.041, 8.616, 12.872], [5.105, 7.245, 17.306], [2.623, 6.54, 16.176], [7.487, 4.324, 15.561], [5.122, 3.686, 14.001], [3.101, 3.466, 16.847], [5.648, 6.889, 13.855], [0.162, 4.113, 21.5], [1.059, 6.22, 15.628], [6.827, 1.188, 16.477], [2.134, 3.362, 14.215], [9.415, 4.818, 19.776], [8.873, 7.93, 20.001], [3.913, 9.935, 14.657], [1.0, 0.398, 16.977], [1.716, 9.778, 18.153], [2.579, 6.335, 17.931], [1.504, 4.289, 19.411], [7.369, 7.655, 15.75], [3.561, 3.369, 15.109], [10.121, 3.89, 16.358], [3.7, 7.905, 19.938], [3.02, 8.211, 15.543], [8.643, 0.634, 20.071], [8.278, 2.787, 18.355]]}, "structure_after_r2SCAN": {"cell_angstrom": [10.5, 10.5, 31.0], "elements": "Si O O O O Si O Si O O O O O O O O Si O O O O Si Si O Si Si Si Si O O O O O O O O O Si O O O Si Si O O O Si O Si Si Si Si O O Si O O O O O O O Si Si O O Si Si O Si O O Hf O O O Hf O O Hf O Hf Hf Hf O O O Hf Hf Hf O O O O O O O O O O O Hf O Hf Hf O O O Hf Hf O Hf O Hf O O O O O Hf Hf O O O O O Hf O O O O Hf Hf O Hf O O O O O O O Hf Hf O O Mo O Mo Mo O O Mo O O O O Pa O O O O O Pa Mo O O O O Mo O O O O O", "tags": "1111100110011010000000000111011101111111110010011001101101101011000000012121111111212112121212121221222211211111112122222122211122122111222212221111111111111111111111111111111", "positions_angstrom": [[1.377, 9.454, 11.636], [5.895, 4.139, 11.583], [7.257, 8.714, 17.995], [1.995, 8.044, 11.203], [3.846, 0.216, 10.332], [8.188, 0.898, 7.024], [1.486, 5.811, 5.375], [3.175, 1.104, 11.516], [8.173, -0.206, 12.922], [5.612, 6.841, 7.372], [10.018, 4.666, 8.634], [8.258, 5.48, 11.483], [8.166, 7.79, 13.129], [2.063, 1.444, 7.995], [8.672, 8.978, 10.669], [3.98, 1.221, 6.046], [5.26, 0.381, 6.617], [0.76, 6.857, 7.69], [5.217, 0.581, 8.218], [10.128, 4.132, 6.128], [8.543, 2.496, 7.351], [6.962, 6.324, 8.17], [1.515, 7.2, 6.284], [6.756, 0.891, 6.212], [4.861, 9.972, 9.326], [1.884, 6.449, 11.377], [0.32, 2.348, 11.008], [8.492, 1.346, 12.893], [9.312, 0.175, 6.05], [4.447, 1.916, 12.093], [5.745, 6.736, 11.308], [3.284, 6.047, 12.167], [3.102, 7.544, 6.498], [10.507, 9.159, 12.458], [3.763, 4.851, 15.226], [2.435, -0.055, 12.462], [6.244, 9.472, 9.988], [9.731, 5.088, 12.068], [1.2, 10.26, 10.246], [10.507, 1.837, 9.49], [6.621, 5.374, 9.416], [5.707, 2.856, 12.546], [1.259, 4.335, 6.088], [4.125, 8.691, 8.633], [1.709, 5.736, 9.92], [7.865, 5.227, 7.305], [2.407, 1.551, 6.365], [9.479, 4.629, 13.627], [6.951, 7.596, 14.248], [0.943, 5.465, 8.512], [9.067, 4.085, 7.383], [7.717, 9.159, 9.367], [7.158, 2.113, 12.416], [0.387, 9.993, 7.914], [8.888, 8.996, 12.288], [1.261, 1.684, 22.083], [1.448, 0.438, 5.669], [9.84, 1.53, 12.013], [1.946, 2.157, 11.21], [7.754, 7.709, 8.603], [10.372, 3.868, 11.236], [8.077, 10.421, 8.369], [6.675, 5.432, 11.015], [4.682, 6.905, 12.536], [0.643, 8.482, 5.732], [5.111, 9.277, 6.293], [0.287, 9.986, 6.291], [4.492, 8.036, 7.176], [2.027, 2.975, 5.631], [0.948, 0.635, 8.915], [1.867, 4.512, 7.592], [0.434, 6.179, 12.118], [8.873, 8.864, 24.001], [9.081, 1.884, 21.832], [4.993, 8.857, 25.488], [3.998, 1.92, 21.861], [10.454, 0.171, 21.425], [0.24, 1.582, 19.88], [1.555, 7.039, 19.892], [10.363, 2.748, 18.326], [2.061, -0.417, 15.364], [5.363, 7.06, 21.403], [1.039, 0.102, 25.098], [2.737, 8.719, 20.019], [7.758, 0.115, 23.718], [9.264, 5.42, 21.86], [9.191, 8.791, 21.903], [6.29, 0.11, 25.112], [8.033, 5.347, 20.208], [3.63, 5.348, 24.007], [3.851, 8.891, 21.796], [2.184, 8.85, 25.526], [7.094, 3.552, 20.081], [4.993, 5.352, 25.489], [6.525, 5.383, 21.681], [2.185, 5.347, 25.526], [3.595, 0.245, 19.759], [7.438, 5.364, 25.54], [2.188, 1.849, 25.525], [4.337, 3.704, 19.729], [5.043, 3.607, 23.524], [1.041, 7.1, 25.103], [5.039, 0.105, 23.526], [1.04, 3.6, 25.102], [2.825, 5.412, 20.024], [5.232, 1.606, 18.03], [4.996, 1.859, 25.481], [6.198, 8.997, 14.55], [7.913, 1.663, 20.114], [10.591, 7.114, 21.363], [1.386, 5.305, 21.543], [5.022, 0.197, 21.39], [6.524, 0.043, 19.587], [3.371, 2.184, 18.874], [10.286, 0.114, 23.514], [1.165, 9.087, 21.208], [10.29, 7.109, 23.519], [5.043, 7.1, 23.529], [10.243, 8.864, 25.472], [6.29, 3.61, 25.114], [8.876, 5.363, 24.007], [3.983, 5.347, 21.774], [7.761, 7.112, 23.722], [7.439, 1.861, 25.534], [7.436, 8.861, 25.531], [6.388, 8.87, 21.535], [5.465, 3.556, 21.43], [10.073, -0.489, 16.719], [2.512, 0.1, 23.71], [10.244, 5.358, 25.48], [1.527, 1.407, 17.64], [8.874, 1.864, 24.003], [3.629, 8.851, 24.009], [6.713, 6.96, 19.735], [7.884, 8.745, 20.204], [4.403, 1.089, 14.92], [10.288, 3.612, 23.518], [2.516, 7.099, 23.717], [7.76, 3.617, 23.723], [2.512, 3.6, 23.712], [6.42, 1.667, 21.534], [10.246, 1.86, 25.474], [6.292, 7.107, 25.116], [3.628, 1.852, 24.004], [7.932, 5.571, 18.019], [8.88, 1.901, 14.391], [6.994, 6.947, 17.457], [4.76, 9.584, 16.924], [6.074, 0.072, 17.664], [9.09, 3.582, 15.086], [4.186, 8.401, 12.853], [5.374, 6.53, 17.228], [2.807, 6.043, 16.157], [7.634, 4.071, 15.725], [5.371, 3.314, 14.045], [3.445, 2.855, 16.865], [5.759, 6.549, 13.762], [0.464, 3.39, 21.423], [1.21, 5.916, 15.615], [7.149, 0.492, 16.453], [2.345, 2.735, 14.284], [9.738, 4.111, 19.65], [9.235, 7.175, 19.918], [4.151, 9.475, 14.736], [1.226, -0.255, 16.943], [1.903, 9.095, 18.11], [2.798, 5.652, 17.873], [1.86, 3.553, 19.43], [7.586, 7.06, 15.65], [3.808, 2.848, 15.117], [10.325, 3.545, 16.333], [4.055, 7.159, 19.85], [3.35, 7.696, 15.593], [9.005, -0.121, 19.983], [8.593, 2.062, 18.236]]}, "run_times": ["melt and quench of 2 cells with the learned potential PET-MAD, 64 runs (175 atoms): 2,319 to 5,600 s each on 4 vCPUs (AMD EPYC, Intel Xeon).", "r²SCAN relaxation, 127 runs (175 atoms): 278 to 2,631 s each on 16 vCPUs (AMD EPYC, Intel Xeon).", "HSE06 single point, 4 runs (175 atoms): 526 to 1,227 s each on 16 vCPUs (AMD EPYC, Intel Xeon)."]}